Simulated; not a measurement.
{"formula": "Ag5Au6Sb", "space_group": "Immm", "property": "optical response and colour of a metal", "method": {"name": "r²SCAN", "program": "dft", "known_error": "In our tests on 21 metals, its reflectance near 633 nm missed the measured one by 4 percentage points in the median, but by 19 to 28 in copper, TiN and AuAl₂, and in an earlier test by 38 in VN."}, "notes": ["The spectrum is that of independent particles, without local fields or spin–orbit coupling. The free electrons' damping isn't calculated, but taken as 0.1 eV. The transitions between bands are smeared by 0.1 eV, and their lifetimes, which would smooth peaks and dips, are left out.", "A reflectance is a flat surface's at normal incidence, and the colour is that of its mirror reflection in daylight. They and ε are means over polarisations. The film is free-standing and has that mean ε, and the sunlight is AM1.5G. The sphere is far smaller than the wavelength, and a value for a range is a mean over photon energy.", "r²SCAN puts the filled d bands of Ag and Au too high, so any transitions from them begin too low, in a true metal by some tenths of an eV.", "The lowest plasmon is taken as the first energy at which ε₁ rises through zero with an ε₂ under 2, or under 5 if that zero is sharp."], "values": {"unscreened_plasma_energy_of_free_electrons_eV": 5.6, "least_unscreened_plasma_energy_over_polarisations_eV": 5.18, "polarisation_of_plasmon_and_onset": "along a", "lowest_plasmon_eV": null, "interband_onset_eV": null, "reflectance_percent": {"450 nm": 57, "550 nm": 70, "633 nm": 75, "650 nm": 76}, "permittivity_at_633_nm": {"ε1": -16, "ε2": 12}, "interband_ε2": {"0.5 eV": 133, "0.75 eV": 74, "1 eV": 45, "1.25 eV": 30, "1.5 eV": 21, "2 eV": 12, "3 eV": 8.2, "5 eV": 4.5}, "plasmonic_quality_−ε1/ε2_at_633_nm": 1.3, "colour_CIELAB": {"L*": 87, "a*": 0, "b*": 10, "C*": 10}, "sunlight_absorbed_by_an_opaque_piece_percent": 25, "daylight_through_a_10_nm_film_percent": 33, "width_of_hyperbolic_range_eV": 0.0, "absorption_of_a_small_sphere_in_water_um2_per_um3": {"400 to 700 nm": 23, "700 to 1350 nm": 2.6}, "mean_interband_ε2_from_800_to_2500_nm": 55}, "structure": {"cell": {"a": 4.179, "b": 8.263, "c": 12.535}, "sites": [["Ag", "2a", 0, 0, 0], ["Ag", "4i", 0, 0, 0.3267], ["Ag", "4j", 0.5, 0, 0.1646], ["Au", "4h", 0, 0.2559, 0.5], ["Au", "8l", 0, 0.2474, 0.1688], ["Sb", "2d", 0.5, 0, 0.5]], "relaxed_in": "r²SCAN", "starting_structure": "a calculated one from the Alexandria database"}, "ground_state": {"method": "r²SCAN", "program": "dft", "energy_above_hull_meV_per_atom": 47, "magnetic_order": "none"}, "notes_on_the_results": {"notes": ["The free electrons' plasma energy is 5.60 eV (5.9 along a, 5.6 along b and 5.2 along c). The plasmon is given for light polarised along a, where the crystal conducts best. That polarisation's ε₁ first rises through zero at 6.07 eV, but with an ε₂ of 3.8 that is too damped to count as a plasmon. With such a loss a zero counts only if its width is under a fifth of its energy, and this one's width is more than that energy. That polarisation has no plasmon up to 23 eV.", "For light polarised along a, the ε₂ of the transitions between bands is already over 1 at 0.3 eV, the lowest energy that is looked at, so no onset is given.", "At 633 nm, depending on the polarisation, it reflects 74% along a, 74% along b and 77% along c, a contrast of 3 points.", "The absorption of a small sphere of it in water has no strong, clear peak between 0.5 and 5 eV, but rises to 86 μm² per μm³ by 5 eV. The sphere's plasmon needs ε₁ near −3.5 and a small ε₂.", "From 6.92 eV to 7.51 eV, ε₁ is negative for one polarisation and positive for another, and that is the widest of several such stretches. But to count as hyperbolic it has to be larger in size than ε₂ in both, and no such range is 0.05 eV wide. Within that stretch it comes nearest at 7.35 eV, where ε is −0.02 + 3.3i along a, −0.06 + 3.1i along b and 0.06 + 3.2i along c."]}, "run_times": {"this_property": ["r²SCAN single point with independent-particle optics (12 atoms, 288 k-points, 72-point k-mesh for the optics, 178 bands, k·p interpolation between the k-points): 3.0 min on 4 vCPUs (Intel Xeon)."]}}